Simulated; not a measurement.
{"formula": "Cs3LaEr2Se6", "space_group": "C2/m", "property": "relaxed structure and formation energy", "method": {"name": "r²SCAN+rVV10", "program": "our DFT code"}, "notes": ["A learned potential took the relaxation's first steps, and DFT finished it. No distortion of lower symmetry was looked for, except any that an order of spins or orbitals brings, so the crystal may be unstable against one.", "The hull is built from a list of measured and predicted phases of these elements, in the same method. Most of those were relaxed by a learned potential and then loosely by DFT, which in a few left the potential's cell as it was.", "A label such as Cs1 counts that element's sites, in the structure's order.", "The formation energy is relative to bcc Cs, double hcp La, hcp Er (taken without spin, though weak 5d moments would lower that metal by about 20 meV per atom in r²SCAN with 4f frozen) and trigonal Se.", "Our list of phases has no other structure of this formula, so none was compared.", "Er is calculated as trivalent, with its 4f electrons held in the core, so their moment and levels are left out. Its PAW file is pslibrary's, regenerated with an added f projector that was set by agreement with VASP.", "Holding 4f in the core leaves false steps in formation energy from one lanthanide to the next. The energy above the hull mostly cancels these steps. A frozen 4f shell overstates the lanthanides' contraction. In our r²SCAN tests against measured cells, insulators' volumes were typically 2% too large with Pr or Nd and 1 to 2% too small with Dy to Tm, against 0.5% too large with Y, La or Lu.", "The gap in r²SCAN+rVV10 is usually too narrow, but the 4f levels that are left out, above all Pr's and Tb's, can really lie inside a wide gap, and make the real one narrower still."], "structure": {"cell": {"a": 7.384, "b": 12.785, "c": 8.669, "beta": 106.51}, "sites": [["Cs", "2a", 0, 0, 0], ["Cs", "4g", 0, 0.3368, 0], ["La", "2d", 0, 0.5, 0.5], ["Er", "4h", 0, 0.167, 0.5], ["Se", "4i", 0.2141, 0, 0.6865], ["Se", "8j", 0.2369, 0.3259, 0.6881]], "relaxed_in": "r²SCAN+rVV10", "before_relaxation": {"source": "a calculated one from the Alexandria database", "space_group": "C2/m", "cell": {"a": 7.486, "b": 12.964, "c": 8.744, "beta": 106.61}, "sites": [["Cs", "2a", 0, 0, 0], ["Cs", "4g", 0, 0.3358, 0], ["La", "2d", 0, 0.5, 0.5], ["Er", "4h", 0, 0.1669, 0.5], ["Se", "4i", 0.215, 0, 0.6854], ["Se", "8j", 0.2357, 0.3265, 0.6865]]}}, "values": {"formation_energy_eV_per_atom": -2.046, "energy_above_hull_meV_per_atom": 8, "band_gap_eV": 2.24, "gap_is_direct": false, "least_direct_gap_eV": 2.57, "density_g_per_cm3": 5.7, "volume_Å3_per_atom": 32.69, "magnetic_order_without_4f_moments": "none", "dimensions_of_bonding": 3, "is_polar": false, "nearest_neighbours_Å": {"Er–Se": 2.87, "La–Se": 3.0, "Cs–Se": 3.51}, "neighbours": {"Cs1": "6 Se (2 at 3.51 and 4 at 3.61 Å)", "Cs2": "6 Se (2 at 3.53, 2 at 3.60 and 2 at 3.62 Å)", "La": "6 Se (2 at 3.00 and 4 at 3.01 Å) [LaSe₆ octahedron, angles 84 to 96°]", "Er": "6 Se at 2.87 Å [ErSe₆ octahedron, angles 84 to 93°]", "Se1": "2 Er at 2.87 Å, 1 La at 3.00 Å and 3 Cs (1 at 3.51 and 2 at 3.60 Å)", "Se2": "2 Er at 2.87 Å, 1 La at 3.01 Å and 3 Cs (1 at 3.53, 1 at 3.61 and 1 at 3.62 Å)"}, "lowest_mixture_of_other_formulas": [{"formula": "CsErSe2", "space_group": "R-3m", "share_of_atoms": 0.667, "formation_energy_eV_per_atom": -2.033, "structure_is_by_analogy": true}, {"formula": "CsLaSe2", "space_group": "R-3m", "share_of_atoms": 0.333, "formation_energy_eV_per_atom": -2.095, "structure_is_by_analogy": true}], "energy_above_that_mixture_meV_per_atom": 8}, "notes_on_the_results": {"notes": ["Through its 6 Se, La shares edges with 6 Er. Through its 6 Se, Er shares edges with 3 La and 3 Er. That count leaves out Cs.", "No moments survive from a start with parallel spins.", "The band gap is indirect, from Γ to the zone-boundary point k = (0, 1, 0). The least direct gap lies at a point near k = (0.5, 0.39, −0.5). Here k is in the reciprocal axes of the conventional cell."], "on_the_method": {"known_error": "On compounds with a large volume per atom in our tests, it missed measured formation enthalpies by 0.06 eV per atom and volumes by 1.7% on average. Its competing phases and elements may have used any of our builds. Put on one zero, their energies agreed within 0.13 meV per atom in nine of ten, but about one magnetic run in fifty ended in another state."}}, "run_times": {"relaxation_and_ground_state": ["The learned potential PET-OMat, first guess at the structure, which DFT may not use (12 atoms): 11 s on 4 vCPUs (AMD EPYC).", "Our DFT code, r²SCAN+rVV10 single point (12 atoms, 3×3×3 k-mesh, spin-polarised): 24 s on 4 vCPUs (Intel Xeon).", "Our DFT code, r²SCAN+rVV10 single point (12 atoms, 100 k-points): 14 s on 16 vCPUs (Intel Xeon).", "Our DFT code, r²SCAN+rVV10 relaxation (12 atoms, 3×3×3 k-mesh, 4 steps): 19 s on 16 vCPUs (Intel Xeon).", "Our DFT code, r²SCAN+rVV10 single point with band energies, 3 runs (12 atoms, 3×3×3 k-mesh): from 14 s (bands at 36 k-points) to 23 s (bands at 51 k-points) on 16 vCPUs (Intel Xeon), summing to 55 s.", "Together these used 26 vCPU-minutes."]}}